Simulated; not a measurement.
{"step": "RuH2(PF3)4* → RuH2(PF3)3* + PF3*", "covered_by": "C2H5*, 7 in the cell, or 4.3 a nm²", "face": "RuAl(100)", "about": "Part of a network of reactions for the thermal atomic layer deposition of RuAl on itself. The slab was cut from the crystal at rev-vdW-DF2's lattice (a = 2.993 Å), and is 8.8 Å thick, with its lowest 57% of atoms held and Al outermost. In rev-vdW-DF2 it had the lowest surface energy of 8 endings of 5 low-index faces that aren't polar, each in its smallest cell, at chemical potentials midway between those of the film's equilibria with its two neighbouring solids. In rev-vdW-DF2's tests of this slab with Cl, CO and an adatom, a finer k-mesh than the energies' moved an energy of adsorption by up to 0.02 eV (0.9%), a wider cell (where the site was the same) by 0.02 eV (0.9%), and more held layers by 0.02 eV (1.2%), where the percentages are of those energies' mean size.", "method": "Plane-wave PAW DFT in our DFT code. rev-vdW-DF2 made the structures and vibrations, from starts that learned potentials proposed, and r²SCAN+rVV10, optB88-vdW and RPBE are single points on those structures. optB88-vdW is close kin to rev-vdW-DF2, so their agreement shows little. RPBE has no dispersion, so it binds large fragments too weakly, to the slab and to each other. A star marks what is adsorbed. Energies are electronic, with no zero-point energy unless they say so. PET-MAD ran with D3 dispersion. The slab is Al72Ru54, with its lowest 72 atoms held, in a cell of 1.61 nm² by 30 Å, with a dipole correction. Its k-mesh is 2×2 shifted for structures and 3×3 for energies, which are extrapolated from a Gaussian smearing of 0.2 eV. Each energy had a search for lower electronic states. rev-vdW-DF2's also tested for a magnet, and the other methods have spin only where it found one. In a bond or a structure the slab's atoms are marked (s) and the layer's (l), and z is from the slab's highest atom under the layer alone. Atoms count as bonded within 1.22 times the sum of their covalent radii plus 0.1 Å, and hollows of different stacking aren't told apart. Wavenumbers are with the slab held still, so by the reduced mass the stretch of a bond to one of its atoms is too low, by up to about half where that atom is much the lighter. The layer is held still too, so the stretch of a heavy atom's bond to one of its light atoms can be several times too low. The layer's copies are spectators, and whatever the equation names is added to them. Every structure has that same count, which stay whole on the slab but are arranged anew, and its energy is taken against the layer alone, as its own search arranged it, which needn't be the lowest way. What is added can squeeze the spectators into the rest of a small cell, which can cost more than on a wide face at this coverage. Only a metal atom that is added, bare or in a complex, may bond to spectators, and not if one of its ligands is their like. Any other bond to one counts as another species, and so as another step. Whether such a layer would form, or last at a process's temperature, isn't tested here. Each reactant and product is at its lowest found, in a cell of its own with the whole layer. But RuH2(PF3)4* was sought by landing the free molecule, so a lower form may lie behind a barrier. A path may pass through such a form, and the values still count from the given one.", "the_layer_alone_in_rev-vdW-DF2": {"copies_by_their_bonds": {"C to 1 Al": 7}}, "search": "The learned potential PET-MAD began 18 scans and 40 guesses with the bonds half made, tried tops in 112 further arrangements of the spectators, and refined the lowest. DFT tried 2 of its lowest paths, and a lower one may exist. Moves between sites, of the spectators too, are taken to be faster than the step.", "known_errors": ["Against 15 barriers of small molecules on Ru, Rh, Ir and NiAl, derived from measurements (three are those of functionals that match molecular beams, one of them RPBE), the mean absolute error was 0.41 eV (46% of the mean size) in rev-vdW-DF2, 0.50 (55%) in r²SCAN+rVV10, 0.35 (39%) in optB88-vdW and 0.16 (18%) in RPBE. On average rev-vdW-DF2 put the 7 from the gas 0.56 eV (77%) too low, the 5 splittings on the surface 0.29 eV (31%) too low and the 3 recombinations 0.28 eV (22%) too high. In rev-vdW-DF2, 29 differences between them of over 0.2 eV (0.87 on average) were 58% off, and 86% had the right sign. So rev-vdW-DF2 missed our pass mark (0.2 eV and 25%, with differences under 50% off and 85% right in sign). RPBE met it. Trends between faces are barely tested. No measured case had a halogen, a precursor or a large ligand, or was on Mo or a silicide.", "In all 26 whole reactions that were checked against tabulated enthalpies (of metal halides, carbonyls and RuO₄), all four methods put the way from the gaseous precursor to the film too far uphill, by a mean 1.6 to 1.9 eV a molecule (47% to 57% of the mean size). Their spread doesn't show this error, and how it's shared among the steps is unknown.", "That check is of clean faces. Among spectators only two values were checked, water's binding among O on Ru and CO's barrier to burning among O on Rh (with 0.44 of a layer, against the measured 0.5), and the mean absolute error was 0.18 eV (20% of the mean size) in rev-vdW-DF2, 0.33 (37%) in r²SCAN+rVV10, 0.18 (21%) in optB88-vdW and 0.27 (30%) in RPBE. These are too few for a pass.", "A lower arrangement may exist. A fragment that is no step's reactant has seldom had such a start.", "Of 161 random states and tops on covered faces, a search twice as long from another seed found one lower by over 0.1 eV for 29 (18%), by 1.12 eV at most, and only a higher one for 25. It found one for 1 of the 2 that had none.", "In 14 random cases with no spin in the narrower cells, VASP's r²SCAN+rVV10 gave the saddles' heights over their two ends within 0.008 eV of this program's on average (1.0% of their mean size), and 0.04 eV at worst."], "outcome": "The top is a saddle that was converged on DFT's forces, with a negative curvature along its mode. DFT relaxations from its two sides gave the structures before and after it. Those could stop at 0.05 eV/Å, so either may be a shelf and no true minimum.", "top_above_the_reactants_eV": {"covered": {"rev-vdW-DF2": 1.51, "r²SCAN+rVV10": 1.49, "optB88-vdW": 1.35, "RPBE": 3.57, "range": "2.22 eV, 112% of their mean size (0.16 eV without RPBE)"}}, "top_above_the_free_molecule_eV": {"covered": {"rev-vdW-DF2": 1.01, "r²SCAN+rVV10": 0.9, "optB88-vdW": 0.6, "RPBE": 3.9, "range": "3.30 eV, 206% of their mean size (0.41 eV without RPBE)", "signs": "agree"}}, "rates": {"about": "By transition-state theory, at kT/h over the highest in free energy of the top and the two sides, with no tunnelling, diffusion or count of equivalent paths. Where two fragments meet, a constant is per site, and is to be multiplied by both coverages. The adsorbate's atoms vibrate harmonically on a rigid slab, with imaginary modes and those under 50 cm⁻¹ raised to that, which understates the entropy of what is loosely bound. They leave out the layer's own vibrations and the entropy of its arrangements. The products apart have no energy here, so no rise to them is counted.", "°C": [200, 300, 400], "forward": {"rev-vdW-DF2_zero_point_change_to_the_top_eV": -0.13, "rev-vdW-DF2_prefactor_over_the_top_at_300_°C_per_s": "1.0e+12", "log10_rate_constant_per_s": {"rev-vdW-DF2": [-2.8, -0.1, 1.7], "r²SCAN+rVV10": [-2.5, 0.1, 1.9], "optB88-vdW": [-1.1, 1.3, 2.9], "RPBE": [-24.7, -18.3, -13.7], "range": [23.6, 19.6, 16.6], "range_without_RPBE": [1.7, 1.4, 1.2]}}, "from_the_gas": {"about": "Of an ideal gas that is trapped at every collision, and then either leaves or takes this step, on 15 sites a nm². It assumes a free way to where the path begins, which may be a ready hole in the layer, so the real chance may be orders of magnitude lower.", "collisions_per_site_and_s_at_10_Pa": [3800.0, 3400.0, 3200.0], "log10_chance_per_collision_if_the_way_in_is_free": {"rev-vdW-DF2": [-16.2, -14.3, -13.0], "r²SCAN+rVV10": [-15.1, -13.4, -12.2], "optB88-vdW": [-11.9, -10.8, -9.9], "RPBE": [-47.1, -39.8, -34.7], "range": [35.2, 29.0, 24.8], "range_without_RPBE": [4.3, 3.5, 3.1]}}}, "in_rev-vdW-DF2": {"apart": {"RuH2(PF3)4*": "it lies clear of the slab"}, "along_the_path": {"before": {"eV_against_the_top_on_the_structures_mesh": -0.96, "parting_Ru1–P7_Å": 2.26, "bonded": "it lies clear of the slab"}, "top": {"eV_against_the_top_on_the_structures_mesh": 0.0, "parting_Ru1–P7_Å": 2.71, "bonded": "F to 1 Al; H to 1 Al (×2)"}, "after": {"eV_against_the_top_on_the_structures_mesh": -1.21, "parting_Ru1–P7_Å": 4.63, "bonded": "Ru to 1 Al; F to 1 Al (×2); H to 1 Al (×2)"}}, "at_the_top": {"bonds_to_the_slab_Å": {"F16–Al(s)": [2.33], "H18–Al(s)": [1.93], "H19–Al(s)": [1.93]}, "own_bonds_Å": {"Ru1–P3": 2.21, "F2–P3": 1.58, "P3–F4": 1.58, "P3–F5": 1.58, "Ru1–P7": 2.71, "F6–P7": 1.59, "P7–F8": 1.6, "P7–F9": 1.61, "Ru1–P11": 2.21, "F10–P11": 1.6, "P11–F12": 1.58, "P11–F13": 1.57, "Ru1–P15": 2.2, "F14–P15": 1.58, "P15–F16": 1.62, "P15–F17": 1.57, "Ru1–H18": 1.78, "Ru1–H19": 1.76}, "bader_charge_e": -1.04, "bader_charges_e": {"Ru1": 0.16, "F2": -0.79, "P3": 2.38, "F4": -0.79, "F5": -0.8, "F6": -0.79, "P7": 2.29, "F8": -0.79, "F9": -0.78, "F10": -0.84, "P11": 2.35, "F12": -0.82, "F13": -0.78, "F14": -0.82, "P15": 2.33, "F16": -0.86, "F17": -0.78}, "work_function_eV": {"the_layer_alone": 4.21, "with_it": 4.55}, "wavenumbers_cm-1": "104i 21 29 31 34 44 49 56 62 65 70 80 86 91 108 114 116 128 184 197 209 215 221 235 261 293 303 319 324 333 342 351 358 369 372 444 468 486 496 599 643 677 701 718 750 771 779 786 790 811 823 826 834 853 871 1206 1350", "to_the_nearest_spectators_Å": ["F16–H(l) 2.12", "F12–H(l) 2.13", "F12–H(l) 2.34"]}}, "notes": ["The clean face's top is no saddle.", "Where a top lies below the reactants or the products, the barrier is only the rise to the higher of those.", "In RPBE the reactant lies above the free molecule at this structure, so barriers and rates from that state mean little there."], "doubts": ["Some of these results are doubtful; see the notes after them."], "notes_on_the_results": {"doubts": ["In rev-vdW-DF2 1 of 6 starts of RuH2(PF3)4* didn't stay as they were. The lowest of those became RuH2(PF2)(PF3)3* + F*, 1.27 eV below the given state, which may be short-lived.", "In rev-vdW-DF2 3 of 4 starts of RuH2(PF3)4* on the clean face didn't stay as they were. The lowest of those became RuH2(PF2)2(PF3)2* + 2 F*, 5.17 eV below the given state, which may be short-lived."]}, "run_times": ["a search for a fragment's layers with the learned potential PET-MAD (252 atoms): 12,454 s on 16 vCPUs (Intel Xeon).", "anneals by molecular dynamics, and relaxations with a learned potential, and not DFT (175 atoms): 81 s on one shared H100.", "relaxations with a learned potential, and not DFT (175 atoms): 2 s on one shared H100.", "rev-vdW-DF2 relaxation of a slab in our DFT code, 4 runs (175 atoms): 168 to 831 s each on 16 vCPUs (AMD EPYC, Intel Xeon).", "rev-vdW-DF2 single point on a slab in our DFT code, with a search for lower electronic states, 4 runs (175 to 194 atoms): 78 to 1,157 s each on 16 vCPUs (AMD EPYC, Intel Xeon).", "a search for a fragment's poses with the learned potential PET-MAD (145 atoms): 1,086 s on 16 vCPUs (AMD EPYC).", "a search for a step's saddles with the learned potential PET-MAD, 2 runs (145 to 194 atoms): 4,252 to 4,272 s each on 16 vCPUs (AMD EPYC, Intel Xeon).", "a search for a fragment's poses among spectators with the learned potential PET-MAD (194 atoms): 1,544 s on 16 vCPUs (Intel Xeon).", "rev-vdW-DF2 search for a saddle and its ends in our DFT code, with the learned potential PET-MAD choosing the steps (194 atoms): 4,111 s on 16 vCPUs (AMD EPYC).", "r²SCAN+rVV10 single point on a slab in our DFT code, with a search for lower electronic states, 2 runs (175 to 194 atoms): 404 to 1,227 s each on 16 vCPUs (Intel Xeon).", "optB88-vdW single point on a slab in our DFT code, with a search for lower electronic states, 2 runs (175 to 194 atoms): 100 to 159 s each on 16 vCPUs (AMD EPYC).", "RPBE single point on a slab in our DFT code, with a search for lower electronic states, 2 runs (175 to 194 atoms): 93 to 119 s each on 16 vCPUs (AMD EPYC, Intel Xeon).", "rev-vdW-DF2 force constants of an adsorbate by finite differences in our DFT code, 4 runs (194 atoms): 625 to 1,409 s each on 16 vCPUs (AMD EPYC, Intel Xeon)."]}